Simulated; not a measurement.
{"formula": "CaAu2", "space_group": "Imma", "property": "Seebeck coefficient against doping and temperature", "of": {"carriers": "electrons"}, "method": {"name": "Boltzmann equation at a constant relaxation time, on r²SCAN's bands with spin–orbit coupling", "program": "The DFT code and BoltzTraP2 26.3.1", "known_error": "In our tests on six undoped semimetals at 300 K, it had the wrong sign in four, and missed the measured coefficients by 9 to 177 μV/K. In later tests with the DFT code on ScAs and WSi₂, whose bands overlap by over 1 eV, it had the right signs, and missed their small coefficients by up to 7 μV/K. Our only test on a doped crystal whose bands overlap by over 0.1 eV in r²SCAN was Cu₃SbSe₄, which is really a semiconductor, and there it missed measured coefficients by up to 340 μV/K."}, "notes": ["Each mass is that of one parabolic band with as many electrons and the same conductivity or Seebeck coefficient. Those are of the electrons alone, and count the undoped crystal's own among them.", "The values without an axis are for grains of all orientations side by side.", "While one sign of carrier conducts, the coefficient depends on how the relaxation time changes with energy, and not on its length. The second set of values has scattering in proportion to the density of states, which in doped crystals missed measurements by more, nearly always falling short, and sometimes had the wrong sign. Among undoped semimetals it had the measured sign in CoSi, NbP, NbAs, TaAs and ScAs, but on r²SCAN's bands not in Fe₂VAl.", "Doping only moves the Fermi level in the static crystal's bands, which is crude at 10²¹ per cm³. Phonon drag and polarons are left out, and whether the crystal can be so doped or so heated isn't calculated."], "caution": "Some of these results are doubtful; see the notes after them.", "values": {"seebeck_coefficient_microvolt_per_K": null}, "structure": {"cell": {"a": 4.599, "b": 7.076, "c": 8.244}, "sites": [["Ca", "4e", 0, 0.25, 0.0423], ["Au", "8h", 0, 0.04, 0.6608]], "relaxed_in": "r²SCAN", "starting_structure": "a measured one from the Crystallography Open Database"}, "ground_state": {"method": "r²SCAN", "program": "dft", "energy_above_hull_meV_per_atom": 0, "magnetic_order": "none"}, "notes_on_the_results": {"notes": ["The interpolation misses further points by about 26 meV and puts a band edge 92 meV beyond every calculated level, which is more than our check allows. So the figures are only a guide, and aren't counted as this crystal's values.", "The undoped crystal's own electrons and holes change the coefficient by 10 μV/K or more up to 10²¹ per cm³ at 300 K, up to 10²¹ at 600 K and up to 10²¹ at 900 K, and the second set's often at heavier doping and lower temperature too. Those values hang on the overlap, and on giving electrons and holes the same relaxation time. r²SCAN can close a real gap.", "The bands have an overlap of 2.12 eV, against an overlap of 2.23 eV without spin–orbit coupling. A narrow gap or an overlap can change much with the method, and these results with it.", "Within 0.3 eV of their bottom, the conduction bands have minima at a point near k = (0.25, 0, 1) (2 valleys), at a point near k = (0.52, 0.16, 0.01) (4 valleys, 0.13 eV higher) and at a point near k = (0.5, 0, 0) (2 valleys, 0.15 eV higher). Here k is in the reciprocal axes of the conventional cell. Valleys with a barrier of under 15 meV between them count as one.", "BoltzTraP2 interpolated the bands from 835 k-points that symmetry leaves distinct, and misses further points in and around the overlap by about 26 meV.", "If the real crystal has a gap, even HSE06 may leave it too narrow or closed, since the structure was relaxed without one, which can move the bonds that set it.", "The undoped values hang on the overlap, and the coefficient above all on the assumption that electrons and holes have the same relaxation time. At 300, 600 and 900 K the two sets disagree even in its sign, so the bands alone don't settle it.", "The highest power factor is sought among the dopings of 10¹⁷ to 10²¹ per cm³ that give the coefficient the carriers' own sign, and leave the Fermi level within 0.5 eV of the overlap. At 300, 600 and 900 K it is still rising at one of those limits. At 300, 600 and 900 K its coefficient is under 100 μV/K in size, so the carriers' own conduction of heat would leave a poor thermoelectric.", "The remaining notes are on the crystal's structure and ground state.", "Learned potentials relaxed some other structures of this formula and put them higher, and DFT didn't calculate them, so one may still be lower."]}, "run_times": {"this_property": ["r²SCAN+SOC single point with band energies, 4 runs (6 atoms, 400 k-points): from 20 s (bands at 54 k-points) to 41 s (bands at 279 k-points) on 16 vCPUs (AMD EPYC), summing to 2.1 min.", "BoltzTraP2, band interpolation and Boltzmann transport (6 atoms, 8 bands, 835 irreducible k-points): 28 s on 4 vCPUs (AMD EPYC).", "BoltzTraP2, band interpolation and search for valleys (6 atoms, 8 bands, 835 irreducible k-points): 24 s on 4 vCPUs (AMD EPYC).", "Together these used 37 vCPU-minutes."]}}